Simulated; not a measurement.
{"guest": "W", "face": "TiN(100)", "about": "W in place of Ti, from the face inwards. That bears on whether it gathers at the face of a growing film of TiN, or is buried in it.", "method": "Plane-wave PAW DFT in VASP 6.6.1, with its usual datasets at 450 eV. rev-vdW-DF2 made the structures, from the proposals of the learned potential PET-MAD. RPBE, BEEF-vdW and r²SCAN+rVV10 are single points on those, with all lengths scaled to each one's own lattice. The face is an ideal one, in a small cell with no other defect, and energies are electronic unless they say otherwise. The slab is Ti48N48, 10.6 Å thick with its lowest 32 atoms held, in a cell of 0.72 nm² by 24.1 Å. Its k-mesh is 3×3 for structures and 4×4 shifted for energies, which are extrapolated from a Gaussian smearing of 0.2 eV, and have a dipole correction. The slab's runs have no spin, and each state was tested for a magnet from one start in rev-vdW-DF2. Against rev-vdW-DF2's, lengths are +1.1% in RPBE, +0.6% in BEEF-vdW, +0.0% in r²SCAN+rVV10. The guest is counted from solid W, and the atom that it replaces from solid Ti, which needn't be in equilibrium with this compound.", "search": "One Ti atom was replaced in each of 3 of its planes. At each site, PET-MAD relaxed 32 starts up to 1.5 Å off the site, and DFT the lowest one or two that stayed within 2.4 Å of it and left the other atoms on theirs. Any structure in which whole planes of the film had slid was set aside, even if lower, since these values are for the unfaulted film. The guest may be lower between the atoms, on top of the face, or where a neighbour has filled the site, none of which is sought here, and nor is any barrier.", "known_errors": ["Our check against measurements, mostly quoted ones, had only lone atoms in pure metals, with no halogen and only two on a lattice site. It added the interstitials' zero-point energies. For the deepest H's energy against the enthalpy of solution in the bulk, in 14 cases (H), rev-vdW-DF2 was off by a mean 0.11 eV (24% of their mean size), and by 21% in the changes between them, which met our mark. The first figure is 42% in RPBE, 52% in BEEF-vdW and 23% in r²SCAN+rVV10. For the face's state against the deepest, beside the enthalpy of segregation, in 15 cases (C, S, Si and H), rev-vdW-DF2 was off by a mean 0.29 eV (23% of their mean size), and by 56% in the changes between them, which missed our mark. The first figure is 25% in RPBE, 25% in BEEF-vdW and 30% in r²SCAN+rVV10. Those on a lattice site were off by 0.70 eV (50%) and 0.75 eV (79%), against measurements that we had marked beforehand as weak.", "In random samples, the differences between a case's states and tops moved by a mean 0.01 eV (1% of their mean size) and at most 0.10 eV, in 174 cases, with two more k-points each way in rev-vdW-DF2. Lone atoms' formation energies then moved by a mean 0.01 eV (1% of their mean size) and at most 0.14 eV, in 171 cases. The Bader charges' grid wasn't tested.", "Our DFT code, a second code with its own datasets, differed on the energies between states and tops by a mean 0.02 eV (1% of their mean size) and at most 0.14 eV, in 122 cases, and in r²SCAN+rVV10 by a mean 0.02 eV (1% of their mean size) and at most 0.15 eV, in 122 cases. It didn't repeat the formation energies.", "On lattice sites, a larger slab moved those differences in rev-vdW-DF2 by a mean 0.11 eV (13% of their mean size) and at most 0.53 eV, in 18 cases, and the formation energies by a mean 0.09 eV (5% of their mean size) and at most 0.59 eV, in 20 cases.", "Between the atoms, a larger slab moved those differences in rev-vdW-DF2 by a mean 0.08 eV (4% of their mean size) and at most 0.37 eV, in 9 cases, and the formation energies by a mean 0.05 eV (4% of their mean size) and at most 0.20 eV, in 9 cases.", "With three times the starts, on the same potential, 1 of 119 states and 1 of 15 tops were new or over 0.05 eV lower."], "sites": [{"site_under_the_outermost_atoms_Å": 0.2, "the_guest_lies": "in the site", "formation_energy_eV": {"rev-vdW-DF2": 3.34, "RPBE": 3.23, "BEEF-vdW": 3.33, "r²SCAN+rVV10": 3.69, "range": "0.46 eV, 14% of their mean size", "signs": "agree"}, "energy_over_that_at_4.2_Å_eV": {"signs": "agree"}, "in_rev-vdW-DF2": {"move_off_the_site_Å": 0.06, "height_over_the_clean_face's_outermost_atoms_Å": -0.23, "nearest_neighbours_Å": {"N": [1.98, 2.14, 2.14, 2.14, 2.14], "Ti": [2.88, 2.88, 2.89, 2.89, 3.0, 3.0, 3.0, 3.0]}, "bader_charge_e": 1.64, "largest_move_of_a_film_atom_Å": 0.07, "it_and_its_neighbours_Å": "W 0.00 0.00 -0.23; N 0.00 0.00 -2.21; N -2.12 0.00 0.05; N 0.00 2.12 0.05; N 0.00 -2.12 0.05; N 2.12 0.00 0.05; Ti -2.12 0.00 -2.18; Ti 0.00 2.12 -2.18; Ti 0.00 -2.12 -2.19; Ti 2.12 0.00 -2.19; Ti -2.12 2.12 -0.17; Ti -2.12 -2.12 -0.17; Ti 2.12 2.12 -0.17; Ti 2.12 -2.12 -0.17"}}, {"site_under_the_outermost_atoms_Å": 2.2, "the_guest_lies": "in the site", "formation_energy_eV": {"rev-vdW-DF2": 3.4, "RPBE": 3.32, "BEEF-vdW": 3.4, "r²SCAN+rVV10": 3.74, "range": "0.42 eV, 12% of their mean size", "signs": "agree"}, "energy_over_that_at_4.2_Å_eV": {"signs": "agree"}, "in_rev-vdW-DF2": {"move_off_the_site_Å": 0.06, "height_over_the_clean_face's_outermost_atoms_Å": -2.14, "nearest_neighbours_Å": {"N": [2.14, 2.14, 2.14, 2.14, 2.17, 2.24], "Ti": [2.89, 2.89, 2.89, 2.89, 2.99, 2.99, 2.99, 2.99, 3.0, 3.0, 3.0, 3.0]}, "bader_charge_e": 1.5, "largest_move_of_a_film_atom_Å": 0.1, "it_and_its_neighbours_Å": "W 0.00 0.00 -2.14; N -2.14 0.00 -2.14; N 0.00 -2.14 -2.14; N 0.00 2.14 -2.14; N 2.14 0.00 -2.14; N 0.00 0.00 -4.31; N 0.00 0.00 0.10; Ti 0.00 2.11 -0.16; Ti 2.11 0.00 -0.16; Ti -2.11 0.00 -0.16; Ti 0.00 -2.11 -0.16; Ti 2.11 2.11 -2.20; Ti -2.12 2.11 -2.20; Ti 2.12 -2.12 -2.20; Ti -2.12 -2.12 -2.20; Ti 0.00 2.13 -4.25; Ti 2.13 0.00 -4.25; Ti -2.13 0.00 -4.25; Ti 0.00 -2.13 -4.25"}}, {"site_under_the_outermost_atoms_Å": 4.2, "the_guest_lies": "in the site", "formation_energy_eV": {"rev-vdW-DF2": 3.56, "RPBE": 3.49, "BEEF-vdW": 3.56, "r²SCAN+rVV10": 3.94, "range": "0.45 eV, 12% of their mean size", "signs": "agree"}, "in_rev-vdW-DF2": {"move_off_the_site_Å": 0.04, "height_over_the_clean_face's_outermost_atoms_Å": -4.2, "nearest_neighbours_Å": {"N": [2.13, 2.14, 2.14, 2.14, 2.14, 2.15], "Ti": [2.91, 2.92, 2.92, 2.92, 2.99, 3.0, 3.0, 3.0, 3.06, 3.06, 3.06, 3.06]}, "bader_charge_e": 1.65, "largest_move_of_a_film_atom_Å": 0.07, "it_and_its_neighbours_Å": "W 0.00 0.00 -4.20; N 0.00 0.00 -2.08; N -2.14 0.00 -4.30; N 0.00 -2.14 -4.30; N 0.00 2.14 -4.30; N 2.14 0.00 -4.30; N 0.00 0.00 -6.36; Ti -2.12 0.00 -2.20; Ti 0.00 2.12 -2.20; Ti 0.00 -2.12 -2.20; Ti 2.12 0.00 -2.20; Ti -2.12 2.12 -4.24; Ti -2.12 -2.12 -4.24; Ti 2.12 2.12 -4.24; Ti 2.12 -2.12 -4.24; Ti -2.13 0.00 -6.40; Ti 0.00 2.13 -6.40; Ti 0.00 -2.14 -6.40; Ti 2.14 0.00 -6.40"}}], "run_times": ["rev-vdW-DF2 single points on a crystal at several volumes in VASP, 3 runs (1 to 2 atoms): 403 to 539 s each on 16 vCPUs (AMD EPYC).", "RPBE single points on a crystal at several volumes in VASP, 3 runs (1 to 2 atoms): 21 to 63 s each on 16 vCPUs (AMD EPYC).", "BEEF-vdW single points on a crystal at several volumes in VASP, 3 runs (1 to 2 atoms): 228 to 542 s each on 16 vCPUs (AMD EPYC, Intel Xeon).", "r²SCAN+rVV10 single points on a crystal at several volumes in VASP, 3 runs (1 to 2 atoms): 94 to 160 s each on 16 vCPUs (AMD EPYC).", "a search with the learned potential PET-MAD, 4 runs (96 atoms): 46 to 88 s each on 16 vCPUs (AMD EPYC, Intel Xeon).", "rev-vdW-DF2 relaxation of a slab in VASP, with the learned potential PET-MAD choosing the steps, 5 runs (96 atoms): 1,846 to 4,215 s each on 16 vCPUs (AMD EPYC, Intel Xeon).", "rev-vdW-DF2 single point on a slab in VASP, with Bader's charges by critic2, 4 runs (96 atoms): 809 to 1,382 s each on 16 vCPUs (AMD EPYC, Intel Xeon).", "RPBE, BEEF-vdW and r²SCAN+rVV10 single points on a slab in VASP, 4 runs (96 atoms): 3,719 to 7,406 s each on 16 vCPUs (AMD EPYC, Intel Xeon).", "rev-vdW-DF2 test for spin in VASP, 4 runs (96 atoms): 6,382 to 24,000 s each on 16 vCPUs (AMD EPYC, Intel Xeon)."]}